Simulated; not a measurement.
{"material": "amorphous Hf₀.₉Er₀.₁O₁.₉₅ on GaN", "family": "amorphous insulators on GaN and silicon carbide", "design": {"channel": "GaN", "host": "Hf", "guest": "Er", "share": 0.1, "nitrogen": 0}, "what": "one periodic stack of amorphous Hf₀.₉Er₀.₁O₁.₉₅ and GaN(0001), with two interfaces", "formula": "Er4Ga120Hf32H18N120O79", "method": "Quenched from the melt with the learned potential PET-MAD, and partly relaxed in r²SCAN (our DFT code) with the channel's inner planes held. The barriers use this stack's line-up, HSE06 edges for the channel, and dielectric-dependent PBE0 edges for the vibrating glass. The channel is two mirrored halves, whose backs are capped with hydrogen and face each other across a gap.", "check_against_measurements": {"summary": "Barriers for holes were compared with 18 photoemission values from three groups, mostly of simple oxides on GaN. A change of insulator within one group's values was 0.63 eV off, against 1.03 eV for predicting no change, but among the metal oxides alone it was hardly better than predicting no change. Barriers for electrons failed the same check (1.6 eV off, no better than no change), and oxynitrides, the interface's own dipole and the other properties are unchecked.", "properties": {"barrier for holes": {"bar": "missed, with an error in a change of 0.63 eV, where 0.5 was allowed and predicting no change gives 1.03", "least_change_taken_as_resolved": "0.65 eV"}}, "failed": {"barrier for electrons": "an error in a change of 1.63 eV, against a bar of 0.50 and 1.60 for predicting no change"}}, "known_limit": "Against 12 measured cases on GaN and SiC, ten of this method's conduction edges were within about 0.8 eV, as often high as low. MgO's was about 3 eV too low, and that of an oxide of Al and Ti 1.5 eV too high. So a change in the barrier for electrons between insulators was no better than predicting none. Where our DFT code holds a lanthanide's 4f shell in the core, it uses pslibrary's PAW files with an added f projector. That projector was set by agreement with VASP, so a repeat in VASP isn't wholly independent.", "caveats": ["The learned potential treated Er as Y. DFT has Er with its 4f shell in the core, so the edges leave out any 4f levels.", "By our own rule, a cell is partly crystallised if its cations' strongest Bragg peak is over half a perfect crystal's. Glassy ones have 0.15 to 0.4 of it, and some lie between.", "The hybrid's gaps of these glasses can miss those of real films by about 2 eV either way. Silica's is 9.9 eV against a measured 8.9 (Afanas'ev and Stesmans, 2000), and MgO's barriers on GaN are 2.3 eV for holes and 0.1 for electrons, against a measured 1.2 and 2.8 (Supardan and colleagues, 2019)."], "against_photoemission": "This very pair wasn't compared. In the check's HfO₂ on GaN, the barrier for holes is 0.31 eV above the median of 2 series of measurements (whose values span 1.3 eV). This design may miss by another amount.", "quench_ps": 13.8, "partly_crystallised": false, "strongest_bragg_peak_of_the_cations": 0.38, "barriers_ev": {"electrons": 1.56, "holes": 1.364}, "r2scan_gap_at_one_k_point_ev": 2.405, "largest_force_left_ev_angstrom": 0.036, "structure_from_learned_potential": {"lattice_angstrom": [[9.567, 5.524, 0.0], [-9.567, 5.524, 0.0], [0.0, 0.0, 44.659]], "sites_fractional": [["Ga", 0.9948, 0.4915, 0.6293], ["Ga", 0.165, 0.8309, 0.6293], ["Ga", 0.9995, 0.9964, 0.6273], ["Ga", 0.1606, 0.3247, 0.6284], ["Ga", 0.3275, 0.6523, 0.6294], ["Ga", 0.3255, 0.1562, 0.6273], ["Ga", 0.498, 0.4948, 0.6258], ["Ga", 0.6676, 0.832, 0.6265], ["Ga", 0.494, 0.9849, 0.63], ["Ga", 0.6609, 0.3249, 0.629], ["Ga", 0.8349, 0.6622, 0.6291], ["Ga", 0.8271, 0.1621, 0.6284], ["N", 0.163, 0.6609, 0.6158], ["N", 0.332, 0.9922, 0.6142], ["N", 0.1632, 0.1614, 0.6129], ["N", 0.3286, 0.4904, 0.6134], ["N", 0.4952, 0.82, 0.6137], ["N", 0.4952, 0.3246, 0.614], ["N", 0.6691, 0.664, 0.6138], ["N", 0.8338, 0.9997, 0.6135], ["N", 0.6581, 0.1564, 0.6146], ["N", 0.829, 0.4935, 0.6147], ["N", 0.9981, 0.8288, 0.6139], ["N", 0.9942, 0.3282, 0.614], ["Ga", 0.1664, 0.666, 0.5711], ["Ga", 0.3335, 0.9987, 0.5705], ["Ga", 0.1664, 0.1665, 0.5698], ["Ga", 0.3324, 0.4991, 0.57], ["Ga", 0.4991, 0.8315, 0.5702], ["Ga", 0.4996, 0.3317, 0.5701], ["Ga", 0.6678, 0.6667, 0.57], ["Ga", 0.8339, 0.0007, 0.5699], ["Ga", 0.6652, 0.1649, 0.5707], ["Ga", 0.8328, 0.4991, 0.5706], ["Ga", 0.9999, 0.8327, 0.5702], ["Ga", 0.9992, 0.3328, 0.5703], ["N", 0.0, 0.5, 0.5558], ["N", 0.1667, 0.8333, 0.5558], ["N", 0.0, 0.0, 0.5558], ["N", 0.1667, 0.3333, 0.5558], ["N", 0.3333, 0.6667, 0.5558], ["N", 0.3333, 0.1667, 0.5558], ["N", 0.5, 0.5, 0.5558], ["N", 0.6667, 0.8333, 0.5558], ["N", 0.5, 0.0, 0.5558], ["N", 0.6667, 0.3333, 0.5558], ["N", 0.8333, 0.6667, 0.5558], ["N", 0.8333, 0.1667, 0.5558], ["Ga", 0.0, 0.5, 0.5119], ["Ga", 0.1667, 0.8333, 0.5119], ["Ga", 0.0, 0.0, 0.5119], ["Ga", 0.1667, 0.3333, 0.5119], ["Ga", 0.3333, 0.6667, 0.5119], ["Ga", 0.3333, 0.1667, 0.5119], ["Ga", 0.5, 0.5, 0.5119], ["Ga", 0.6667, 0.8333, 0.5119], ["Ga", 0.5, 0.0, 0.5119], ["Ga", 0.6667, 0.3333, 0.5119], ["Ga", 0.8333, 0.6667, 0.5119], ["Ga", 0.8333, 0.1667, 0.5119], ["N", 0.1667, 0.6667, 0.4976], ["N", 0.3333, 1.0, 0.4976], ["N", 0.1667, 0.1667, 0.4976], ["N", 0.3333, 0.5, 0.4976], ["N", 0.5, 0.8333, 0.4976], ["N", 0.5, 0.3333, 0.4976], ["N", 0.6667, 0.6667, 0.4976], ["N", 0.8333, 1.0, 0.4976], ["N", 0.6667, 0.1667, 0.4976], ["N", 0.8333, 0.5, 0.4976], ["N", 0.0, 0.8333, 0.4976], ["N", 1.0, 0.3333, 0.4976], ["Ga", 0.1667, 0.6667, 0.4538], ["Ga", 0.3333, 1.0, 0.4538], ["Ga", 0.1667, 0.1667, 0.4538], ["Ga", 0.3333, 0.5, 0.4538], ["Ga", 0.5, 0.8333, 0.4538], ["Ga", 0.5, 0.3333, 0.4538], ["Ga", 0.6667, 0.6667, 0.4538], ["Ga", 0.8333, 1.0, 0.4538], ["Ga", 0.6667, 0.1667, 0.4538], ["Ga", 0.8333, 0.5, 0.4538], ["Ga", 0.0, 0.8333, 0.4538], ["Ga", 1.0, 0.3333, 0.4538], ["N", 0.0, 0.5, 0.4395], ["N", 0.1667, 0.8333, 0.4395], ["N", 0.0, 0.0, 0.4395], ["N", 0.1667, 0.3333, 0.4395], ["N", 0.3333, 0.6667, 0.4395], ["N", 0.3333, 0.1667, 0.4395], ["N", 0.5, 0.5, 0.4395], ["N", 0.6667, 0.8333, 0.4395], ["N", 0.5, 0.0, 0.4395], ["N", 0.6667, 0.3333, 0.4395], ["N", 0.8333, 0.6667, 0.4395], ["N", 0.8333, 0.1667, 0.4395], ["Ga", 0.0, 0.5, 0.3956], ["Ga", 0.1667, 0.8333, 0.3956], ["Ga", 0.0, 0.0, 0.3956], ["Ga", 0.1667, 0.3333, 0.3956], ["Ga", 0.3333, 0.6667, 0.3956], ["Ga", 0.3333, 0.1667, 0.3956], ["Ga", 0.5, 0.5, 0.3956], ["Ga", 0.6667, 0.8333, 0.3956], ["Ga", 0.5, 0.0, 0.3956], ["Ga", 0.6667, 0.3333, 0.3956], ["Ga", 0.8333, 0.6667, 0.3956], ["Ga", 0.8333, 0.1667, 0.3956], ["N", 0.1667, 0.6667, 0.3813], ["N", 0.3333, 1.0, 0.3813], ["N", 0.1667, 0.1667, 0.3813], ["N", 0.3333, 0.5, 0.3813], ["N", 0.5, 0.8333, 0.3813], ["N", 0.5, 0.3333, 0.3813], ["N", 0.6667, 0.6667, 0.3813], ["N", 0.8333, 1.0, 0.3813], ["N", 0.6667, 0.1667, 0.3813], ["N", 0.8333, 0.5, 0.3813], ["N", 0.0, 0.8333, 0.3813], ["N", 1.0, 0.3333, 0.3813], ["H", 0.3333, 1.0, 0.3585], ["H", 0.1667, 0.1667, 0.3585], ["H", 0.3333, 0.5, 0.3585], ["H", 0.5, 0.8333, 0.3585], ["H", 0.6667, 0.6667, 0.3585], ["H", 0.6667, 0.1667, 0.3585], ["H", 0.8333, 0.5, 0.3585], ["H", 0.0, 0.8333, 0.3585], ["H", 1.0, 0.3333, 0.3585], ["Ga", 0.0065, 0.5053, 0.0019], ["Ga", 0.1764, 0.8428, 0.0], ["Ga", 0.0054, 0.0059, 0.9981], ["Ga", 0.1683, 0.3361, 0.9976], ["Ga", 0.3391, 0.6658, 0.9986], ["Ga", 0.3348, 0.1728, 0.0029], ["Ga", 0.5019, 0.4988, 0.9994], ["Ga", 0.6728, 0.8325, 0.0024], ["Ga", 0.5094, 0.0028, 0.0007], ["Ga", 0.6731, 0.3348, 0.0001], ["Ga", 0.8406, 0.6693, 0.9998], ["Ga", 0.8381, 0.1709, 0.0003], ["N", 0.1759, 0.6741, 0.0135], ["N", 0.3424, 0.0057, 0.0142], ["N", 0.1625, 0.1709, 0.0155], ["N", 0.3349, 0.4995, 0.0139], ["N", 0.5036, 0.8323, 0.0143], ["N", 0.5069, 0.3365, 0.0145], ["N", 0.6713, 0.6639, 0.0142], ["N", 0.8379, 0.0027, 0.0139], ["N", 0.6718, 0.1685, 0.0153], ["N", 0.8384, 0.5037, 0.0144], ["N", 0.0063, 0.8387, 0.0137], ["N", 0.0051, 0.3382, 0.0146], ["Ga", 0.1686, 0.6681, 0.0578], ["Ga", 0.3347, 0.0006, 0.0582], ["Ga", 0.1648, 0.1674, 0.0584], ["Ga", 0.3329, 0.4993, 0.0575], ["Ga", 0.4999, 0.8328, 0.0581], ["Ga", 0.5015, 0.3343, 0.0581], ["Ga", 0.6671, 0.6654, 0.0581], ["Ga", 0.8349, 0.0011, 0.0579], ["Ga", 0.6675, 0.167, 0.0584], ["Ga", 0.8337, 0.5005, 0.0582], ["Ga", 0.0008, 0.8346, 0.0577], ["Ga", 0.0014, 0.3337, 0.0581], ["N", 0.0, 0.5, 0.0725], ["N", 0.1667, 0.8333, 0.0725], ["N", 0.0, 0.0, 0.0725], ["N", 0.1667, 0.3333, 0.0725], ["N", 0.3333, 0.6667, 0.0725], ["N", 0.3333, 0.1667, 0.0725], ["N", 0.5, 0.5, 0.0725], ["N", 0.6667, 0.8333, 0.0725], ["N", 0.5, 0.0, 0.0725], ["N", 0.6667, 0.3333, 0.0725], ["N", 0.8333, 0.6667, 0.0725], ["N", 0.8333, 0.1667, 0.0725], ["Ga", 0.0, 0.5, 0.1163], ["Ga", 0.1667, 0.8333, 0.1163], ["Ga", 0.0, 0.0, 0.1163], ["Ga", 0.1667, 0.3333, 0.1163], ["Ga", 0.3333, 0.6667, 0.1163], ["Ga", 0.3333, 0.1667, 0.1163], ["Ga", 0.5, 0.5, 0.1163], ["Ga", 0.6667, 0.8333, 0.1163], ["Ga", 0.5, 0.0, 0.1163], ["Ga", 0.6667, 0.3333, 0.1163], ["Ga", 0.8333, 0.6667, 0.1163], ["Ga", 0.8333, 0.1667, 0.1163], ["N", 0.1667, 0.6667, 0.1306], ["N", 0.3333, 1.0, 0.1306], ["N", 0.1667, 0.1667, 0.1306], ["N", 0.3333, 0.5, 0.1306], ["N", 0.5, 0.8333, 0.1306], ["N", 0.5, 0.3333, 0.1306], ["N", 0.6667, 0.6667, 0.1306], ["N", 0.8333, 1.0, 0.1306], ["N", 0.6667, 0.1667, 0.1306], ["N", 0.8333, 0.5, 0.1306], ["N", 0.0, 0.8333, 0.1306], ["N", 1.0, 0.3333, 0.1306], ["Ga", 0.1667, 0.6667, 0.1745], ["Ga", 0.3333, 1.0, 0.1745], ["Ga", 0.1667, 0.1667, 0.1745], ["Ga", 0.3333, 0.5, 0.1745], ["Ga", 0.5, 0.8333, 0.1745], ["Ga", 0.5, 0.3333, 0.1745], ["Ga", 0.6667, 0.6667, 0.1745], ["Ga", 0.8333, 1.0, 0.1745], ["Ga", 0.6667, 0.1667, 0.1745], ["Ga", 0.8333, 0.5, 0.1745], ["Ga", 0.0, 0.8333, 0.1745], ["Ga", 1.0, 0.3333, 0.1745], ["N", 0.0, 0.5, 0.1888], ["N", 0.1667, 0.8333, 0.1888], ["N", 0.0, 0.0, 0.1888], ["N", 0.1667, 0.3333, 0.1888], ["N", 0.3333, 0.6667, 0.1888], ["N", 0.3333, 0.1667, 0.1888], ["N", 0.5, 0.5, 0.1888], ["N", 0.6667, 0.8333, 0.1888], ["N", 0.5, 0.0, 0.1888], ["N", 0.6667, 0.3333, 0.1888], ["N", 0.8333, 0.6667, 0.1888], ["N", 0.8333, 0.1667, 0.1888], ["Ga", 0.0, 0.5, 0.2326], ["Ga", 0.1667, 0.8333, 0.2326], ["Ga", 0.0, 0.0, 0.2326], ["Ga", 0.1667, 0.3333, 0.2326], ["Ga", 0.3333, 0.6667, 0.2326], ["Ga", 0.3333, 0.1667, 0.2326], ["Ga", 0.5, 0.5, 0.2326], ["Ga", 0.6667, 0.8333, 0.2326], ["Ga", 0.5, 0.0, 0.2326], ["Ga", 0.6667, 0.3333, 0.2326], ["Ga", 0.8333, 0.6667, 0.2326], ["Ga", 0.8333, 0.1667, 0.2326], ["N", 0.1667, 0.6667, 0.247], ["N", 0.3333, 1.0, 0.247], ["N", 0.1667, 0.1667, 0.247], ["N", 0.3333, 0.5, 0.247], ["N", 0.5, 0.8333, 0.247], ["N", 0.5, 0.3333, 0.247], ["N", 0.6667, 0.6667, 0.247], ["N", 0.8333, 1.0, 0.247], ["N", 0.6667, 0.1667, 0.247], ["N", 0.8333, 0.5, 0.247], ["N", 0.0, 0.8333, 0.247], ["N", 1.0, 0.3333, 0.247], ["H", 0.3333, 1.0, 0.2698], ["H", 0.1667, 0.1667, 0.2698], ["H", 0.3333, 0.5, 0.2698], ["H", 0.5, 0.8333, 0.2698], ["H", 0.6667, 0.6667, 0.2698], ["H", 0.6667, 0.1667, 0.2698], ["H", 0.8333, 0.5, 0.2698], ["H", 0.0, 0.8333, 0.2698], ["H", 1.0, 0.3333, 0.2698], ["Hf", 0.3505, 0.4771, 0.9293], ["Hf", 0.1475, 0.4192, 0.7945], ["O", 0.656, 0.3116, 0.6706], ["O", 0.1016, 0.8254, 0.7267], ["Hf", 0.8387, 0.8274, 0.9324], ["O", 0.8048, 0.1481, 0.6702], ["O", 0.0562, 0.1773, 0.7963], ["O", 0.1235, 0.4145, 0.8982], ["Hf", 0.0396, 0.6913, 0.934], ["Hf", 0.2119, 0.7666, 0.7582], ["Hf", 0.9786, 0.3545, 0.9343], ["O", 0.2522, 0.9205, 0.8391], ["O", 0.193, 0.6403, 0.7188], ["Er", 0.0656, 0.8973, 0.8625], ["Hf", 0.8976, 0.0159, 0.8201], ["O", 0.0123, 0.0755, 0.861], ["O", 0.8727, 0.5024, 0.7239], ["O", 0.5096, 0.9516, 0.846], ["Hf", 0.6689, 0.662, 0.6906], ["O", 0.786, 0.1825, 0.9034], ["O", 0.3023, 0.1362, 0.6682], ["O", 0.6827, 0.8182, 0.9607], ["O", 0.1442, 0.3525, 0.752], ["O", 0.2699, 0.0213, 0.8881], ["Hf", 0.0135, 0.6591, 0.6965], ["O", 0.5122, 0.2468, 0.8432], ["O", 0.3145, 0.2946, 0.8512], ["O", 0.0218, 0.8566, 0.9118], ["O", 0.5235, 0.5027, 0.6665], ["O", 0.1808, 0.7238, 0.9009], ["O", 0.0221, 0.5267, 0.9598], ["O", 0.5662, 0.8489, 0.7753], ["Hf", 0.9509, 0.1662, 0.7541], ["O", 0.7004, 0.8444, 0.6679], ["O", 0.5156, 0.9574, 0.9026], ["O", 0.1323, 0.3098, 0.6683], ["O", 0.3155, 0.1298, 0.726], ["O", 0.2692, 0.6895, 0.8517], ["O", 0.368, 0.6693, 0.9568], ["Hf", 0.6987, 0.7943, 0.7548], ["O", 0.794, 0.4562, 0.7948], ["Hf", 0.6999, 0.4425, 0.7541], ["Hf", 0.624, 0.1779, 0.9305], ["Hf", 0.4292, 0.255, 0.8867], ["O", 0.0015, 0.0001, 0.6694], ["O", 0.6383, 0.3248, 0.8962], ["O", 0.2814, 0.1761, 0.9654], ["Hf", 0.4077, 0.0708, 0.8151], ["O", 0.9371, 0.5082, 0.906], ["O", 0.9741, 0.4826, 0.6717], ["O", 0.3298, 0.3858, 0.7149], ["Hf", 0.3372, 0.8749, 0.8749], ["O", 0.2409, 0.6243, 0.7845], ["O", 0.0342, 0.084, 0.7246], ["Hf", 0.1569, 0.0049, 0.6998], ["O", 0.4569, 0.6682, 0.9041], ["O", 0.7488, 0.6619, 0.7754], ["O", 0.8043, 0.1275, 0.8368], ["O", 0.6289, 0.5131, 0.7213], ["Hf", 0.6901, 0.0123, 0.8735], ["O", 0.469, 0.9187, 0.6686], ["Er", 0.465, 0.3083, 0.6951], ["Hf", 0.2072, 0.0481, 0.9332], ["O", 0.8678, 0.6868, 0.9573], ["O", 0.1589, 0.3718, 0.9555], ["O", 0.7421, 0.0413, 0.7327], ["O", 0.6522, 0.2509, 0.733], ["O", 0.4022, 0.9003, 0.7303], ["O", 0.8125, 0.8317, 0.7178], ["O", 0.1833, 0.8623, 0.9575], ["Hf", 0.5334, 0.8293, 0.9359], ["O", 0.9971, 0.9904, 0.9556], ["O", 0.7125, 0.8809, 0.9056], ["O", 0.9588, 0.285, 0.716], ["O", 0.3719, 0.9149, 0.7845], ["O", 0.3254, 0.4219, 0.7966], ["O", 0.7028, 0.8592, 0.8485], ["Hf", 0.1465, 0.2741, 0.8693], ["O", 0.3051, 0.606, 0.6709], ["O", 0.9219, 0.3041, 0.7842], ["O", 0.8601, 0.1979, 0.9598], ["O", 0.8664, 0.4044, 0.8516], ["Hf", 0.6017, 0.6668, 0.8738], ["O", 0.4775, 0.4875, 0.9588], ["Hf", 0.0798, 0.5457, 0.8679], ["O", 0.6799, 0.5426, 0.8429], ["Hf", 0.885, 0.6635, 0.8083], ["O", 0.1092, 0.4035, 0.8406], ["O", 0.2328, 0.2345, 0.9079], ["O", 0.3109, 0.1537, 0.7983], ["Hf", 0.5659, 0.0184, 0.7559], ["O", 0.4767, 0.4564, 0.8949], ["Hf", 0.7786, 0.5001, 0.8769], ["Hf", 0.8053, 0.3144, 0.6985], ["O", 0.5236, 0.3794, 0.7775], ["O", 0.765, 0.6661, 0.8973], ["Hf", 0.7872, 0.2845, 0.8147], ["O", 0.9349, 0.8569, 0.8226], ["O", 0.6951, 0.3238, 0.9599], ["O", 0.4319, 0.1528, 0.926], ["O", 0.4825, 0.5961, 0.8366], ["Er", 0.4313, 0.7508, 0.8154], ["Hf", 0.4079, 0.7727, 0.6982], ["Hf", 0.4737, 0.4071, 0.8205], ["O", 0.1439, 0.8327, 0.6707], ["Er", 0.2885, 0.2617, 0.7597], ["O", 0.9755, 0.6634, 0.8531], ["Hf", 0.1803, 0.4234, 0.7036], ["Hf", 0.8539, 0.0145, 0.6929], ["O", 0.6082, 0.1455, 0.793], ["O", 0.0495, 0.7167, 0.7848], ["O", 0.8445, 0.6625, 0.6723], ["O", 0.5422, 0.7222, 0.7185], ["O", 0.5446, 0.9983, 0.9595], ["O", 0.8388, 0.9674, 0.7769]]}, "structure_after_r2scan": {"lattice_angstrom": [[9.567, 5.524, 0.0], [-9.567, 5.524, 0.0], [0.0, 0.0, 44.659]], "sites_fractional": [["Ga", 0.9946, 0.4933, 0.6294], ["Ga", 0.1644, 0.8318, 0.6292], ["Ga", 0.9985, 0.997, 0.6274], ["Ga", 0.1599, 0.3258, 0.6284], ["Ga", 0.3272, 0.6538, 0.6295], ["Ga", 0.3252, 0.1576, 0.6271], ["Ga", 0.4979, 0.4965, 0.6258], ["Ga", 0.667, 0.8324, 0.6266], ["Ga", 0.4937, 0.9865, 0.6299], ["Ga", 0.6603, 0.3258, 0.6292], ["Ga", 0.8336, 0.6632, 0.6294], ["Ga", 0.827, 0.1634, 0.6286], ["N", 0.1629, 0.6619, 0.6157], ["N", 0.3316, 0.9934, 0.6142], ["N", 0.1622, 0.1624, 0.6129], ["N", 0.3281, 0.4916, 0.6135], ["N", 0.4947, 0.8212, 0.6139], ["N", 0.4951, 0.3262, 0.614], ["N", 0.6689, 0.6652, 0.6137], ["N", 0.833, 0.0005, 0.6136], ["N", 0.658, 0.1577, 0.6147], ["N", 0.8285, 0.4946, 0.6149], ["N", 0.9972, 0.8294, 0.614], ["N", 0.9937, 0.3295, 0.614], ["Ga", 0.1662, 0.6661, 0.5711], ["Ga", 0.3335, 0.9989, 0.5705], ["Ga", 0.1662, 0.1666, 0.5698], ["Ga", 0.3322, 0.4992, 0.5701], ["Ga", 0.4989, 0.8317, 0.5704], ["Ga", 0.4996, 0.332, 0.5702], ["Ga", 0.668, 0.667, 0.57], ["Ga", 0.8338, 0.0009, 0.57], ["Ga", 0.6652, 0.1652, 0.5708], ["Ga", 0.8328, 0.4995, 0.5708], ["Ga", 0.9996, 0.8327, 0.5703], ["Ga", 0.9991, 0.333, 0.5704], ["N", 0.0, 0.5, 0.5558], ["N", 0.1667, 0.8333, 0.5558], ["N", 0.0, 0.0, 0.5558], ["N", 0.1667, 0.3333, 0.5558], ["N", 0.3333, 0.6667, 0.5558], ["N", 0.3333, 0.1667, 0.5558], ["N", 0.5, 0.5, 0.5558], ["N", 0.6667, 0.8333, 0.5558], ["N", 0.5, 0.0, 0.5558], ["N", 0.6667, 0.3333, 0.5558], ["N", 0.8333, 0.6667, 0.5558], ["N", 0.8333, 0.1667, 0.5558], ["Ga", 0.0, 0.5, 0.5119], ["Ga", 0.1667, 0.8333, 0.5119], ["Ga", 0.0, 0.0, 0.5119], ["Ga", 0.1667, 0.3333, 0.5119], ["Ga", 0.3333, 0.6667, 0.5119], ["Ga", 0.3333, 0.1667, 0.5119], ["Ga", 0.5, 0.5, 0.5119], ["Ga", 0.6667, 0.8333, 0.5119], ["Ga", 0.5, 0.0, 0.5119], ["Ga", 0.6667, 0.3333, 0.5119], ["Ga", 0.8333, 0.6667, 0.5119], ["Ga", 0.8333, 0.1667, 0.5119], ["N", 0.1667, 0.6667, 0.4976], ["N", 0.3333, 1.0, 0.4976], ["N", 0.1667, 0.1667, 0.4976], ["N", 0.3333, 0.5, 0.4976], ["N", 0.5, 0.8333, 0.4976], ["N", 0.5, 0.3333, 0.4976], ["N", 0.6667, 0.6667, 0.4976], ["N", 0.8333, 1.0, 0.4976], ["N", 0.6667, 0.1667, 0.4976], ["N", 0.8333, 0.5, 0.4976], ["N", 0.0, 0.8333, 0.4976], ["N", 1.0, 0.3333, 0.4976], ["Ga", 0.1667, 0.6667, 0.4538], ["Ga", 0.3333, 1.0, 0.4538], ["Ga", 0.1667, 0.1667, 0.4538], ["Ga", 0.3333, 0.5, 0.4538], ["Ga", 0.5, 0.8333, 0.4538], ["Ga", 0.5, 0.3333, 0.4538], ["Ga", 0.6667, 0.6667, 0.4538], ["Ga", 0.8333, 1.0, 0.4538], ["Ga", 0.6667, 0.1667, 0.4538], ["Ga", 0.8333, 0.5, 0.4538], ["Ga", 0.0, 0.8333, 0.4538], ["Ga", 1.0, 0.3333, 0.4538], ["N", 0.0, 0.5, 0.4395], ["N", 0.1667, 0.8333, 0.4395], ["N", 0.0, 0.0, 0.4395], ["N", 0.1667, 0.3333, 0.4395], ["N", 0.3333, 0.6667, 0.4395], ["N", 0.3333, 0.1667, 0.4395], ["N", 0.5, 0.5, 0.4395], ["N", 0.6667, 0.8333, 0.4395], ["N", 0.5, 0.0, 0.4395], ["N", 0.6667, 0.3333, 0.4395], ["N", 0.8333, 0.6667, 0.4395], ["N", 0.8333, 0.1667, 0.4395], ["Ga", 0.0, 0.5, 0.3956], ["Ga", 0.1667, 0.8333, 0.3956], ["Ga", 0.0, 0.0, 0.3956], ["Ga", 0.1667, 0.3333, 0.3956], ["Ga", 0.3333, 0.6667, 0.3956], ["Ga", 0.3333, 0.1667, 0.3956], ["Ga", 0.5, 0.5, 0.3956], ["Ga", 0.6667, 0.8333, 0.3956], ["Ga", 0.5, 0.0, 0.3956], ["Ga", 0.6667, 0.3333, 0.3956], ["Ga", 0.8333, 0.6667, 0.3956], ["Ga", 0.8333, 0.1667, 0.3956], ["N", 0.1667, 0.6667, 0.3813], ["N", 0.3333, 1.0, 0.3813], ["N", 0.1667, 0.1667, 0.3813], ["N", 0.3333, 0.5, 0.3813], ["N", 0.5, 0.8333, 0.3813], ["N", 0.5, 0.3333, 0.3813], ["N", 0.6667, 0.6667, 0.3813], ["N", 0.8333, 1.0, 0.3813], ["N", 0.6667, 0.1667, 0.3813], ["N", 0.8333, 0.5, 0.3813], ["N", 0.0, 0.8333, 0.3813], ["N", 1.0, 0.3333, 0.3813], ["H", 0.3333, 1.0, 0.3585], ["H", 0.1667, 0.1667, 0.3585], ["H", 0.3333, 0.5, 0.3585], ["H", 0.5, 0.8333, 0.3585], ["H", 0.6667, 0.6667, 0.3585], ["H", 0.6667, 0.1667, 0.3585], ["H", 0.8333, 0.5, 0.3585], ["H", 0.0, 0.8333, 0.3585], ["H", 1.0, 0.3333, 0.3585], ["Ga", 0.0062, 0.509, 0.0016], ["Ga", 0.1754, 0.8461, 0.9997], ["Ga", 0.0045, 0.0086, 0.9981], ["Ga", 0.1675, 0.3398, 0.9973], ["Ga", 0.3386, 0.6692, 0.9986], ["Ga", 0.3332, 0.1755, 0.0027], ["Ga", 0.5007, 0.5014, 0.9989], ["Ga", 0.6715, 0.8356, 0.0022], ["Ga", 0.509, 0.0064, 0.0004], ["Ga", 0.6728, 0.3374, 0.9994], ["Ga", 0.8392, 0.6724, 0.9996], ["Ga", 0.8383, 0.1739, 0.0001], ["N", 0.1754, 0.6774, 0.0133], ["N", 0.3416, 0.0086, 0.014], ["N", 0.1616, 0.1738, 0.0154], ["N", 0.3346, 0.5024, 0.0137], ["N", 0.5032, 0.8359, 0.0143], ["N", 0.5065, 0.3392, 0.0141], ["N", 0.6701, 0.6668, 0.0139], ["N", 0.8373, 0.0053, 0.0139], ["N", 0.6721, 0.1717, 0.015], ["N", 0.8377, 0.5066, 0.0141], ["N", 0.0055, 0.8411, 0.0136], ["N", 0.0051, 0.342, 0.0145], ["Ga", 0.1686, 0.6685, 0.0577], ["Ga", 0.3346, 0.0009, 0.058], ["Ga", 0.1645, 0.1677, 0.0583], ["Ga", 0.3327, 0.4995, 0.0574], ["Ga", 0.4998, 0.8333, 0.0581], ["Ga", 0.5016, 0.3347, 0.0579], ["Ga", 0.6669, 0.6657, 0.0579], ["Ga", 0.8349, 0.0015, 0.0578], ["Ga", 0.6676, 0.1674, 0.0582], ["Ga", 0.8335, 0.5007, 0.058], ["Ga", 0.0007, 0.8349, 0.0576], ["Ga", 0.0015, 0.3342, 0.0579], ["N", 0.0, 0.5, 0.0725], ["N", 0.1667, 0.8333, 0.0725], ["N", 0.0, 0.0, 0.0725], ["N", 0.1667, 0.3333, 0.0725], ["N", 0.3333, 0.6667, 0.0725], ["N", 0.3333, 0.1667, 0.0725], ["N", 0.5, 0.5, 0.0725], ["N", 0.6667, 0.8333, 0.0725], ["N", 0.5, 0.0, 0.0725], ["N", 0.6667, 0.3333, 0.0725], ["N", 0.8333, 0.6667, 0.0725], ["N", 0.8333, 0.1667, 0.0725], ["Ga", 0.0, 0.5, 0.1163], ["Ga", 0.1667, 0.8333, 0.1163], ["Ga", 0.0, 0.0, 0.1163], ["Ga", 0.1667, 0.3333, 0.1163], ["Ga", 0.3333, 0.6667, 0.1163], ["Ga", 0.3333, 0.1667, 0.1163], ["Ga", 0.5, 0.5, 0.1163], ["Ga", 0.6667, 0.8333, 0.1163], ["Ga", 0.5, 0.0, 0.1163], ["Ga", 0.6667, 0.3333, 0.1163], ["Ga", 0.8333, 0.6667, 0.1163], ["Ga", 0.8333, 0.1667, 0.1163], ["N", 0.1667, 0.6667, 0.1306], ["N", 0.3333, 1.0, 0.1306], ["N", 0.1667, 0.1667, 0.1306], ["N", 0.3333, 0.5, 0.1306], ["N", 0.5, 0.8333, 0.1306], ["N", 0.5, 0.3333, 0.1306], ["N", 0.6667, 0.6667, 0.1306], ["N", 0.8333, 1.0, 0.1306], ["N", 0.6667, 0.1667, 0.1306], ["N", 0.8333, 0.5, 0.1306], ["N", 0.0, 0.8333, 0.1306], ["N", 1.0, 0.3333, 0.1306], ["Ga", 0.1667, 0.6667, 0.1745], ["Ga", 0.3333, 1.0, 0.1745], ["Ga", 0.1667, 0.1667, 0.1745], ["Ga", 0.3333, 0.5, 0.1745], ["Ga", 0.5, 0.8333, 0.1745], ["Ga", 0.5, 0.3333, 0.1745], ["Ga", 0.6667, 0.6667, 0.1745], ["Ga", 0.8333, 1.0, 0.1745], ["Ga", 0.6667, 0.1667, 0.1745], ["Ga", 0.8333, 0.5, 0.1745], ["Ga", 0.0, 0.8333, 0.1745], ["Ga", 1.0, 0.3333, 0.1745], ["N", 0.0, 0.5, 0.1888], ["N", 0.1667, 0.8333, 0.1888], ["N", 0.0, 0.0, 0.1888], ["N", 0.1667, 0.3333, 0.1888], ["N", 0.3333, 0.6667, 0.1888], ["N", 0.3333, 0.1667, 0.1888], ["N", 0.5, 0.5, 0.1888], ["N", 0.6667, 0.8333, 0.1888], ["N", 0.5, 0.0, 0.1888], ["N", 0.6667, 0.3333, 0.1888], ["N", 0.8333, 0.6667, 0.1888], ["N", 0.8333, 0.1667, 0.1888], ["Ga", 0.0, 0.5, 0.2326], ["Ga", 0.1667, 0.8333, 0.2326], ["Ga", 0.0, 0.0, 0.2326], ["Ga", 0.1667, 0.3333, 0.2326], ["Ga", 0.3333, 0.6667, 0.2326], ["Ga", 0.3333, 0.1667, 0.2326], ["Ga", 0.5, 0.5, 0.2326], ["Ga", 0.6667, 0.8333, 0.2326], ["Ga", 0.5, 0.0, 0.2326], ["Ga", 0.6667, 0.3333, 0.2326], ["Ga", 0.8333, 0.6667, 0.2326], ["Ga", 0.8333, 0.1667, 0.2326], ["N", 0.1667, 0.6667, 0.247], ["N", 0.3333, 1.0, 0.247], ["N", 0.1667, 0.1667, 0.247], ["N", 0.3333, 0.5, 0.247], ["N", 0.5, 0.8333, 0.247], ["N", 0.5, 0.3333, 0.247], ["N", 0.6667, 0.6667, 0.247], ["N", 0.8333, 1.0, 0.247], ["N", 0.6667, 0.1667, 0.247], ["N", 0.8333, 0.5, 0.247], ["N", 0.0, 0.8333, 0.247], ["N", 1.0, 0.3333, 0.247], ["H", 0.3333, 1.0, 0.2698], ["H", 0.1667, 0.1667, 0.2698], ["H", 0.3333, 0.5, 0.2698], ["H", 0.5, 0.8333, 0.2698], ["H", 0.6667, 0.6667, 0.2698], ["H", 0.6667, 0.1667, 0.2698], ["H", 0.8333, 0.5, 0.2698], ["H", 0.0, 0.8333, 0.2698], ["H", 1.0, 0.3333, 0.2698], ["Hf", 0.3479, 0.4821, 0.929], ["Hf", 0.1466, 0.4268, 0.7942], ["O", 0.6536, 0.3149, 0.6708], ["O", 0.1019, 0.8336, 0.7264], ["Hf", 0.8345, 0.833, 0.9323], ["O", 0.807, 0.1531, 0.6704], ["O", 0.0525, 0.1903, 0.7971], ["O", 0.1178, 0.4221, 0.898], ["Hf", 0.0358, 0.6988, 0.9335], ["Hf", 0.211, 0.7749, 0.7585], ["Hf", 0.9751, 0.361, 0.9344], ["O", 0.248, 0.9321, 0.8388], ["O", 0.1907, 0.6469, 0.7189], ["Er", 0.0619, 0.9033, 0.8624], ["Hf", 0.8965, 0.0247, 0.8204], ["O", 0.0141, 0.0842, 0.861], ["O", 0.8683, 0.5081, 0.7238], ["O", 0.5062, 0.9566, 0.8457], ["Hf", 0.6667, 0.6638, 0.6915], ["O", 0.782, 0.1886, 0.9031], ["O", 0.302, 0.1426, 0.6679], ["O", 0.6793, 0.8249, 0.9605], ["O", 0.1463, 0.3581, 0.7519], ["O", 0.2639, 0.0311, 0.8876], ["Hf", 0.0134, 0.6649, 0.6969], ["O", 0.5002, 0.256, 0.8414], ["O", 0.3114, 0.3093, 0.8502], ["O", 0.0176, 0.8635, 0.9113], ["O", 0.5237, 0.5076, 0.6663], ["O", 0.1767, 0.7338, 0.9001], ["O", 0.0188, 0.534, 0.9595], ["O", 0.5677, 0.8595, 0.7762], ["Hf", 0.9523, 0.1733, 0.7543], ["O", 0.6987, 0.8452, 0.6679], ["O", 0.511, 0.9649, 0.9024], ["O", 0.1319, 0.3152, 0.6684], ["O", 0.3171, 0.1432, 0.7252], ["O", 0.2639, 0.7008, 0.8506], ["O", 0.3666, 0.6759, 0.9569], ["Hf", 0.6978, 0.8044, 0.7552], ["O", 0.7925, 0.4656, 0.7947], ["Hf", 0.6952, 0.4423, 0.7542], ["Hf", 0.6169, 0.1819, 0.9292], ["Hf", 0.4248, 0.2632, 0.8856], ["O", 0.9996, 0.0022, 0.6692], ["O", 0.6328, 0.3277, 0.8942], ["O", 0.2805, 0.1805, 0.9652], ["Hf", 0.3975, 0.08, 0.8132], ["O", 0.9327, 0.5175, 0.9056], ["O", 0.9742, 0.4878, 0.6718], ["O", 0.3307, 0.3939, 0.7141], ["Hf", 0.3336, 0.8846, 0.8742], ["O", 0.2398, 0.6328, 0.7843], ["O", 0.0318, 0.0898, 0.7239], ["Hf", 0.1574, 0.0134, 0.7002], ["O", 0.4519, 0.6741, 0.9038], ["O", 0.7427, 0.6693, 0.7759], ["O", 0.802, 0.1371, 0.8367], ["O", 0.622, 0.5107, 0.7214], ["Hf", 0.6861, 0.0195, 0.8728], ["O", 0.4696, 0.9244, 0.6688], ["Er", 0.462, 0.3141, 0.6942], ["Hf", 0.2036, 0.0558, 0.9327], ["O", 0.8638, 0.6926, 0.9572], ["O", 0.1579, 0.3794, 0.9555], ["O", 0.7414, 0.045, 0.7327], ["O", 0.6525, 0.2541, 0.7335], ["O", 0.4023, 0.9069, 0.7306], ["O", 0.8103, 0.834, 0.7183], ["O", 0.1805, 0.8683, 0.9573], ["Hf", 0.5295, 0.8354, 0.9356], ["O", 0.9948, 0.9951, 0.9556], ["O", 0.706, 0.8844, 0.9052], ["O", 0.9585, 0.2945, 0.7167], ["O", 0.3714, 0.9188, 0.7851], ["O", 0.3258, 0.4315, 0.7962], ["O", 0.7076, 0.8716, 0.8486], ["Hf", 0.1434, 0.2839, 0.869], ["O", 0.3049, 0.6118, 0.6711], ["O", 0.9204, 0.3146, 0.7834], ["O", 0.8633, 0.203, 0.9597], ["O", 0.8646, 0.4145, 0.8509], ["Hf", 0.6011, 0.6782, 0.874], ["O", 0.4758, 0.4932, 0.9582], ["Hf", 0.0768, 0.5549, 0.8674], ["O", 0.6777, 0.5546, 0.8431], ["Hf", 0.883, 0.6741, 0.8078], ["O", 0.1089, 0.4144, 0.8402], ["O", 0.2335, 0.2486, 0.9077], ["O", 0.2865, 0.1342, 0.7926], ["Hf", 0.566, 0.0266, 0.7562], ["O", 0.4769, 0.466, 0.8939], ["Hf", 0.7757, 0.5083, 0.8768], ["Hf", 0.8051, 0.3203, 0.6986], ["O", 0.5192, 0.381, 0.7787], ["O", 0.7625, 0.6739, 0.8974], ["Hf", 0.7859, 0.2931, 0.814], ["O", 0.9347, 0.8664, 0.8228], ["O", 0.6943, 0.3263, 0.9591], ["O", 0.4274, 0.1608, 0.9251], ["O", 0.4835, 0.6145, 0.8362], ["Er", 0.4255, 0.763, 0.8148], ["Hf", 0.4064, 0.7789, 0.6985], ["Hf", 0.4763, 0.4278, 0.8209], ["O", 0.1431, 0.8348, 0.6705], ["Er", 0.2967, 0.2776, 0.7591], ["O", 0.9718, 0.6722, 0.8528], ["Hf", 0.1793, 0.4292, 0.7035], ["Hf", 0.8516, 0.0153, 0.693], ["O", 0.6047, 0.1549, 0.793], ["O", 0.0465, 0.7257, 0.7841], ["O", 0.8418, 0.6656, 0.6724], ["O", 0.5408, 0.7288, 0.7189], ["O", 0.5413, 0.0046, 0.9592], ["O", 0.8409, 0.9765, 0.7771]]}, "definitions": "The barrier for holes is the channel's valence edge less the insulator's, and that for electrons is the insulator's conduction edge less the channel's. By our own rule, the glass's valence edge passes over one filled level for every 20 anions, which in oxides usually puts it 0.2 to 0.7 eV under the highest, and with nitrogen can put it further. Its conduction edge passes over up to as many empty levels that are spread over fewer than ten atoms.", "run_times": ["r²SCAN and HSE06 on the channel's crystal in our DFT code (4 atoms): 11 s on 16 vCPUs (Intel Xeon).", "melt, quench and vibrations of the glass with PET-MAD, 6 runs (103 atoms): 1,896 to 2,025 s each on 4 vCPUs (AMD EPYC).", "r²SCAN relaxation of the glass in our DFT code, 6 runs (103 atoms): 362 to 1,810 s each on 16 vCPUs (Intel Xeon).", "levels of the glass in our DFT code, once with HSE06 and twice with dielectric-dependent PBE0, 6 runs (103 atoms): 726 to 2,652 s each on 16 vCPUs (Intel Xeon).", "melt and quench of the insulator on the channel with PET-MAD, 10 runs (283 atoms): 1,047 to 1,320 s each on 16 vCPUs (AMD EPYC, Intel Xeon).", "r²SCAN relaxation of the stack in our DFT code, 10 runs (373 atoms): 425 to 1,900 s each on 16 vCPUs (AMD EPYC, Intel Xeon)."]}